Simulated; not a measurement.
{"formula": "AuSn2S", "space_group": "R-3m", "property": "Mössbauer parameters", "of": {"nucleus": "119Sn"}, "method": {"name": "r²SCAN", "program": "dft", "known_error": "In our tests its isomer shifts missed 27 measured ones by 0.12 mm/s on average, and its splittings were typically a quarter off, and too large for tin(II)."}, "notes": ["The parameters are for atoms at rest. Velocities are for the γ ray of 23.87 keV. The splitting has the sign of eQVzz, for the excited level's tabulated quadrupole moment Q of −132 mb (Stone, IAEA, INDC(NDS)-0833, 2021).", "The isomer shift is against CaSnO₃ or SnO₂, from the density at the nucleus by a straight line that is fitted to the measured shifts of 27 sites. How well it ranks similar crystals hasn't been tested.", "Spin–orbit coupling is left out, which can move the gradients at and beside Au and Sn. In our tests it moved some heavy elements' by next to nothing, and Bi's in Bi₂Se₃ by over half."], "values": {"sites": {"Sn": {"isomer_shift_mm_per_s": 2.83, "quadrupole_splitting_mm_per_s": -0.13, "Vzz_1e21_V_per_m2": 1.56, "asymmetry": 0, "Vzz_axis": "along c"}}}, "structure": {"cell": {"a": 3.834, "c": 21.564}, "sites": [["Au", "3a", 0, 0, 0], ["Sn", "6c", 0, 0, 0.2509], ["S", "3b", 0, 0, 0.5]], "relaxed_in": "r²SCAN", "starting_structure": "a calculated one from the Alexandria database"}, "ground_state": {"method": "r²SCAN", "program": "dft", "energy_above_hull_meV_per_atom": 102, "magnetic_order": "none"}, "notes_on_the_results": {"notes": ["At Sn, a coarser mesh of k-points changes the quadrupole splitting by 0.01 mm/s.", "By Löwdin's projections, Sn's valence shell holds 1.75 s and 2.18 p electrons, of which the p orbital along the axis of Vzz holds 0.72 electrons, and the two across it 0.73 each on average. These counts move charge from anions to cations, so they compare only between sites with like neighbours, and to about 0.03 electron. In our tests an imbalance of under 0.2 electron followed the gradient poorly. In a few test crystals an s electron was worth about +3.6 mm/s of shift, and a p electron −0.4."]}, "run_times": {"this_property": ["r²SCAN single point with electric field gradients (4 atoms, 13,500 k-points): 17 s on 16 vCPUs (AMD EPYC).", "r²SCAN single point with electric field gradients (4 atoms, 4,624 k-points): 25 s on 4 vCPUs (AMD EPYC).", "r²SCAN single point (4 atoms, 2,700 k-points): 20 s on 4 vCPUs (AMD EPYC).", "Together these used 7.5 vCPU-minutes."]}}